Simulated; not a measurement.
{"material": "amorphous SiO₂/largely crystalline HfO₂ with an oxide layer of Pm, at 3.6×10¹⁴ cations/cm²", "family": "thinner and thicker dipole layers between amorphous silica and largely crystalline hafnia", "design": {"dopant": "Pm", "codopant": null, "share": 50, "cations": 4}, "added_cations_1e14_per_cm2": {"Pm": 3.63}, "method": "Learned potentials made this structure. NEP89 quenched the two films, and PET-MAD relaxed them, and then, with every mass set to 25 u, melted the middle of the stack at 5000 K, held it at 3200 K for 4.5 ps, cooled it to 1400 K in 9 ps and then to 100 K, and relaxed it. r²SCAN in our DFT code at 500 eV (PAW, Γ point, dipole correction) then relaxed it for up to 12 steps, towards 0.12 eV/Å. Atoms tagged 0 stayed where the potentials put them, and those tagged 2 moved as one body. The undoped stacks' and crystalline oxides' values were calculated beforehand in our DFT code, with the same PAW files. A threshold shift is the vacuum step of a blank, which is the same stack with a layer of HfO₂, less this stack's. The learned potential is poor for open 4f shells, so it melted La in place of Pm, and only the DFT relaxation tells the two apart. There Pm is trivalent, with its 4f electrons held in the core, so their levels are left out of the gap. The blank's layer has as many cations as this one. What HSE06 adds to the blank is taken from a blank with eight. No cell was tested for whether bonds still join the silica to the hafnia.", "check_against_measurements": "At this dose the method failed its check. With La, Al and Y, mean shifts from the blank were 0.165 V off, where predicting no shift gives 0.166, though the three came out in the measured order. From the stack with no layer, which wasn't the check's zero, they were 0.05 V off. The measured values were interpolated or scaled from other doses, and the other elements and quantities are unchecked at this one. No measured shift was compared for Pm.", "limits": "There is no silicon channel, gate metal or fixed charge, and the layer was put at the interface by hand. The potentials have no explicit long-range electrostatics. PET-MAD's energies favour large dipoles more than r²SCAN's do, so it probably exaggerates differences between layers. The slab's free faces can set its gap. The melt's height is fixed by an assumed volume for each oxide, which the added thickness mostly repeats.", "note": "This is one small glass. Its step scatters from glass to glass by 0.6 to 1.2 V, depending on the layer, so only the mean of many is a prediction. A state's shares are as our DFT code divides it among the atoms, and another division would give other shares.", "caution": "Some of these results are doubtful; see the notes after them.", "zero_of_the_shifts": "The blank only adds HfO₂ to HfO₂, which should shift nothing, yet its vacuum step lies 0.21 ± 0.05 V from that of the stack with no layer, for an unknown cause. So the zero of these shifts is unsure by about that much, and those from the blank were mostly more negative than the measured ones.", "threshold_shift_of_all_cells_V": {"mean": -0.421, "standard_error": 0.082, "cells": 128, "mean_from_the_stack_with_no_layer": -0.207}, "r2SCAN": {"vacuum_step_hafnia_less_silica_eV": -1.952, "slab_gap_eV": 3.626, "highest_filled_state_shares": {"O": 0.95, "Si": 0.02, "Hf": 0.0, "Pm": 0.02}, "lowest_empty_state_shares": {"O": 0.47, "Si": 0.01, "Hf": 0.48, "Pm": 0.04}, "threshold_shift_V": 0.074, "largest_force_left_eV_per_angstrom": 0.089, "dopants": {"Pm": {"effective_coordination_number": 4.93, "oxygen_bond_angstrom": 2.33, "share_of_its_oxygens_on_Si": 0.75, "share_of_its_oxygens_on_Hf": 0.5}}, "Si_O_Si_bridges": 40, "oxygens_on_one_Si": 16, "O_O_bonds": 0}, "structure_from_the_learned_potentials": {"cell_angstrom": [10.5, 10.5, 28.0], "elements": "O Si Si O O Si Si O O Si O O O O O O Si Si O O O O O Si O O O O O Si O O Si Si Si O O O O O Si O Si O O Si O Si O O O O O O Si Si Si O Si O Si O O O O O Si Si Si O O O O O Hf O O O O O Hf O Hf O Hf O O O O Hf O O O O O Hf O Hf Hf O Hf O O Hf Hf O O O O Hf O O Hf O O Hf Hf O Hf Hf O Hf Hf O O O Hf O O O O Hf O Hf O O Hf Hf O O O O O O Pm Pm O O O O Pm Pm O O", "tags": "1000100101101101111100110000111110100111001011001001100111001011001001112222122121212212112222211222212112121122122112121111112121122112221111111111111111", "positions_angstrom": [[0.398, 3.738, 10.631], [0.858, 0.258, 6.573], [0.683, 7.931, 6.225], [0.767, 7.976, 7.855], [9.44, 0.861, 15.3], [5.648, 7.048, 6.48], [1.409, 3.101, 6.638], [4.991, 4.975, 15.301], [6.904, 7.275, 5.427], [3.283, 1.122, 11.551], [9.882, 10.026, 12.586], [8.52, 2.298, 8.1], [4.298, 1.117, 15.264], [4.318, 0.438, 10.485], [2.857, 6.079, 7.945], [2.233, 8.972, 9.861], [2.398, 7.956, 11.089], [5.918, 0.167, 10.505], [9.058, 7.656, 11.489], [1.086, 8.205, 12.054], [10.346, 3.455, 6.38], [1.143, 9.414, 5.691], [9.743, 3.427, 13.174], [10.13, 8.908, 11.521], [4.306, 6.373, 5.824], [8.108, 4.556, 6.879], [7.948, 8.412, 7.512], [8.141, 2.042, 5.627], [6.306, 9.418, 9.496], [7.644, 2.579, 9.46], [7.085, 10.152, 14.96], [2.104, 6.486, 10.461], [5.541, 6.288, 14.491], [8.178, 8.204, 5.891], [5.048, 6.701, 11.499], [1.36, 10.481, 8.096], [1.685, 6.778, 5.697], [2.045, 1.722, 10.64], [6.594, 1.447, 9.782], [3.948, 7.962, 11.677], [8.206, 0.493, 6.181], [6.148, 6.028, 7.628], [8.516, 10.036, 15.579], [6.993, 0.261, 7.276], [7.143, 6.38, 14.35], [2.043, 6.458, 15.761], [1.627, 2.932, 8.225], [8.802, 3.104, 6.704], [10.164, 9.343, 9.951], [5.395, 8.51, 7.209], [6.852, 3.969, 9.13], [8.807, 5.211, 11.625], [4.602, 5.996, 10.11], [9.749, 0.4, 6.695], [2.838, 5.842, 6.351], [1.694, 3.081, 9.854], [8.146, 6.481, 10.8], [6.65, 6.901, 11.273], [6.639, 9.308, 7.944], [1.596, 1.596, 6.005], [9.562, 3.695, 11.596], [2.412, 4.269, 6.065], [4.917, 6.011, 12.962], [6.408, 10.318, 11.969], [9.667, 7.594, 5.702], [8.064, 9.692, 5.186], [3.124, 5.654, 9.514], [0.899, 9.18, 8.946], [7.376, 5.182, 8.196], [8.256, 6.14, 9.219], [8.554, 2.73, 10.788], [2.93, 4.12, 9.926], [4.628, 6.523, 21.003], [4.298, 8.272, 22.814], [3.15, 10.023, 22.388], [7.107, 4.773, 22.767], [8.75, 3.176, 16.991], [9.552, 8.276, 22.811], [7.15, 10.026, 20.808], [8.522, 4.685, 19.041], [0.486, 1.273, 21.281], [0.787, 3.293, 17.019], [5.743, 4.772, 21.289], [0.695, 8.236, 19.038], [3.153, 3.022, 22.385], [1.855, 4.778, 22.764], [4.978, 7.756, 15.113], [7.156, 6.517, 20.806], [6.034, 3.02, 17.178], [7.184, 10.211, 18.699], [4.626, 3.023, 20.995], [4.624, 10.026, 21.003], [9.877, 6.526, 20.998], [1.854, 1.273, 22.754], [9.551, 4.778, 22.814], [1.865, 10.127, 18.69], [3.996, 2.266, 12.429], [8.406, 6.523, 22.391], [5.741, 1.275, 21.292], [9.549, 1.269, 22.809], [8.404, 3.024, 22.396], [3.482, 3.151, 16.953], [1.9, 3.027, 20.801], [2.022, 2.991, 18.535], [4.807, 4.681, 17.369], [7.156, 3.024, 20.809], [8.441, 1.186, 18.894], [9.876, 3.027, 21.005], [0.854, 1.32, 19.193], [10.082, 2.815, 15.213], [9.87, 10.023, 20.993], [7.11, 8.273, 22.759], [9.9, 4.79, 17.542], [1.9, 10.02, 20.8], [1.905, 6.523, 20.801], [7.525, 2.899, 18.628], [7.34, 6.352, 18.764], [4.295, 1.278, 22.813], [4.89, 8.103, 17.235], [3.153, 6.522, 22.389], [3.315, 8.377, 18.525], [4.758, 1.431, 17.138], [2.207, 6.521, 18.756], [5.582, 9.989, 17.246], [0.781, 4.807, 19.159], [3.296, 4.83, 18.811], [0.491, 4.777, 21.286], [9.448, 8.708, 15.127], [1.857, 8.275, 22.758], [8.948, 6.78, 17.594], [6.003, 6.443, 17.259], [8.404, 10.022, 22.39], [7.107, 1.277, 22.768], [10.344, 8.25, 16.969], [1.367, 7.852, 15.29], [4.297, 4.769, 22.808], [0.49, 8.277, 21.283], [5.739, 8.274, 21.289], [2.095, 5.301, 14.711], [5.916, 1.289, 19.099], [5.998, 4.757, 19.13], [6.296, 8.232, 19.062], [8.536, 9.564, 17.211], [3.203, 1.09, 18.359], [5.175, 10.001, 13.78], [1.022, 10.23, 14.183], [0.991, 9.889, 16.94], [0.953, 6.331, 17.097], [3.35, 6.519, 16.818], [2.79, 10.483, 12.622], [3.311, 3.252, 14.347], [9.275, 6.374, 13.94], [1.288, 2.057, 14.592], [9.805, 4.905, 15.467]]}, "structure_after_r2SCAN": {"cell_angstrom": [10.5, 10.5, 28.0], "elements": "O Si Si O O Si Si O O Si O O O O O O Si Si O O O O O Si O O O O O Si O O Si Si Si O O O O O Si O Si O O Si O Si O O O O O O Si Si Si O Si O Si O O O O O Si Si Si O O O O O Hf O O O O O Hf O Hf O Hf O O O O Hf O O O O O Hf O Hf Hf O Hf O O Hf Hf O O O O Hf O O Hf O O Hf Hf O Hf Hf O Hf Hf O O O Hf O O O O Hf O Hf O O Hf Hf O O O O O O Pm Pm O O O O Pm Pm O O", "tags": "1000100101101101111100110000111110100111001011001001100111001011001001112222122121212212112222211222212112121122122112121111112121122112221111111111111111", "positions_angstrom": [[0.369, 3.741, 10.542], [0.858, 0.258, 6.573], [0.683, 7.931, 6.225], [0.767, 7.976, 7.855], [9.544, 0.675, 15.062], [5.648, 7.048, 6.48], [1.409, 3.101, 6.638], [5.093, 4.802, 15.053], [6.904, 7.275, 5.427], [3.273, 1.093, 11.468], [9.919, 10.034, 12.528], [8.52, 2.298, 8.1], [4.427, 0.984, 15.012], [4.258, 0.423, 10.352], [2.857, 6.079, 7.945], [2.241, 8.963, 9.845], [2.445, 7.96, 11.072], [5.856, 0.186, 10.435], [9.136, 7.589, 11.496], [1.133, 8.219, 12.045], [10.346, 3.455, 6.38], [1.143, 9.414, 5.691], [9.77, 3.284, 13.036], [10.161, 8.886, 11.502], [4.306, 6.373, 5.824], [8.108, 4.556, 6.879], [7.948, 8.412, 7.512], [8.141, 2.042, 5.627], [6.308, 9.416, 9.492], [7.606, 2.56, 9.426], [7.192, 9.884, 14.704], [2.145, 6.478, 10.481], [5.624, 6.134, 14.268], [8.178, 8.204, 5.891], [5.099, 6.687, 11.367], [1.36, 10.481, 8.096], [1.685, 6.778, 5.697], [1.984, 1.68, 10.613], [6.511, 1.466, 9.71], [4.019, 7.955, 11.62], [8.206, 0.493, 6.181], [6.148, 6.028, 7.628], [8.638, 9.83, 15.285], [6.993, 0.261, 7.276], [7.218, 6.235, 14.16], [2.205, 6.33, 15.484], [1.627, 2.932, 8.225], [8.802, 3.104, 6.704], [10.155, 9.32, 9.937], [5.395, 8.51, 7.209], [6.852, 3.969, 9.13], [8.807, 5.162, 11.592], [4.628, 5.994, 9.997], [9.749, 0.4, 6.695], [2.838, 5.842, 6.351], [1.69, 3.062, 9.839], [8.191, 6.462, 10.76], [6.695, 6.938, 11.158], [6.639, 9.308, 7.944], [1.596, 1.596, 6.005], [9.549, 3.636, 11.496], [2.412, 4.269, 6.065], [4.98, 5.898, 12.767], [6.323, 10.377, 11.911], [9.667, 7.594, 5.702], [8.064, 9.692, 5.186], [3.124, 5.635, 9.497], [0.899, 9.18, 8.946], [7.376, 5.182, 8.196], [8.316, 6.115, 9.187], [8.519, 2.67, 10.747], [2.92, 4.109, 9.933], [4.81, 6.376, 20.71], [4.48, 8.126, 22.521], [3.331, 9.876, 22.095], [7.288, 4.626, 22.474], [8.889, 3.043, 16.712], [9.733, 8.129, 22.518], [7.331, 9.88, 20.515], [8.675, 4.54, 18.76], [0.667, 1.126, 20.988], [0.932, 3.149, 16.765], [5.924, 4.626, 20.996], [0.844, 8.101, 18.747], [3.334, 2.876, 22.092], [2.036, 4.632, 22.471], [5.066, 7.617, 14.872], [7.337, 6.37, 20.513], [6.184, 2.872, 16.89], [7.341, 10.06, 18.402], [4.807, 2.876, 20.702], [4.806, 9.879, 20.71], [10.058, 6.38, 20.705], [2.035, 1.126, 22.461], [9.732, 4.632, 22.521], [2.011, 9.982, 18.394], [3.95, 2.308, 12.262], [8.587, 6.377, 22.098], [5.922, 1.129, 21.0], [9.73, 1.122, 22.516], [8.586, 2.878, 22.103], [3.63, 2.996, 16.702], [2.082, 2.88, 20.508], [2.169, 2.839, 18.254], [4.959, 4.53, 17.105], [7.337, 2.877, 20.517], [8.588, 1.039, 18.579], [10.058, 2.88, 20.713], [1.007, 1.174, 18.91], [10.172, 2.653, 14.976], [10.052, 9.877, 20.7], [7.291, 8.126, 22.467], [10.058, 4.655, 17.265], [2.082, 9.874, 20.508], [2.086, 6.376, 20.508], [7.674, 2.76, 18.337], [7.502, 6.205, 18.472], [4.476, 1.131, 22.52], [5.043, 7.956, 16.986], [3.334, 6.376, 22.096], [3.455, 8.242, 18.25], [4.908, 1.286, 16.875], [2.365, 6.364, 18.463], [5.715, 9.842, 16.975], [0.946, 4.677, 18.878], [3.463, 4.689, 18.552], [0.673, 4.631, 20.994], [9.596, 8.505, 14.844], [2.039, 8.129, 22.465], [9.116, 6.65, 17.342], [6.154, 6.288, 16.984], [8.585, 9.876, 22.097], [7.288, 1.131, 22.476], [10.518, 8.1, 16.699], [1.573, 7.759, 15.054], [4.478, 4.622, 22.515], [0.671, 8.13, 20.99], [5.92, 8.128, 20.996], [2.267, 5.164, 14.448], [6.078, 1.143, 18.815], [6.165, 4.603, 18.85], [6.448, 8.081, 18.783], [8.681, 9.378, 16.927], [3.349, 0.93, 18.078], [5.217, 9.819, 13.665], [1.103, 10.123, 14.034], [1.128, 9.777, 16.643], [1.111, 6.186, 16.808], [3.504, 6.367, 16.565], [2.888, 10.422, 12.558], [3.368, 3.099, 14.219], [9.306, 6.266, 13.781], [1.397, 1.908, 14.383], [9.967, 4.785, 15.221]]}, "notes_on_the_results": {"known_limit": "Where our DFT code holds a lanthanide's 4f shell in the core, it uses pslibrary's PAW files with an added f projector. That projector was set by agreement with VASP, so a repeat in VASP isn't wholly independent. "}, "run_times": ["melt and quench of 2 cells with the learned potential PET-MAD, 64 runs (154 atoms): 2,827 to 5,290 s each on 4 vCPUs (AMD EPYC).", "r²SCAN relaxation in our DFT code, 128 runs (154 atoms): 116 to 854 s each on 16 vCPUs (AMD EPYC, Intel Xeon).", "HSE06 single point in our DFT code, 4 runs (154 atoms): 492 to 603 s each on 16 vCPUs (AMD EPYC)."]}